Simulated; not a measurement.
{"formula": "RbGaS2", "space_group": "C2/c", "property": "electric field gradients and quadrupole couplings", "method": {"name": "r²SCAN+rVV10", "program": "dft", "known_error": "In our tests on 74 crystals, 83 quadrupole couplings of various elements lay typically 10% from the measured ones, and within 25% four times in five, though small ones can be far off."}, "notes": ["The gradients are for atoms at rest. Vzz is the tensor's principal value of largest size. A coupling is the size of eQVzz/h, for the isotope's tabulated quadrupole moment Q (Stone, IAEA, INDC(NDS)-0833, 2021). A site's number counts its element's sites in the structure's order.", "The remaining notes are on the crystal's structure and ground state.", "The gap in r²SCAN+rVV10 is typically 20 to 30% too narrow, by our tests."], "caution": "Some of these results are doubtful; see the notes after them.", "structure": {"cell": {"a": 10.458, "b": 10.457, "c": 15.39, "beta": 99.79}, "sites": [["Rb", "8f", 0.0366, 0.1872, 0.394], ["Rb", "8f", 0.2142, 0.4381, 0.106], ["Ga", "8f", 0.1029, 0.1891, 0.6673], ["Ga", "8f", 0.1441, 0.436, 0.833], ["S", "4e", 0, 0.4325, 0.25], ["S", "4e", 0, 0.9425, 0.25], ["S", "8f", 0.0433, 0.3126, 0.9248], ["S", "8f", 0.2072, 0.0628, 0.5785], ["S", "8f", 0.2449, 0.1876, 0.2496]], "relaxed_in": "r²SCAN+rVV10", "starting_structure": "a measured one from the Crystallography Open Database"}, "values": {"sites": {"Rb1": {"Vzz_1e21_V_per_m2": 3.94, "asymmetry": 0.66, "isotope": "87Rb", "quadrupole_coupling_size_MHz": 12.7, "highest_NQR_line_MHz": 6.79}, "Rb2": {"Vzz_1e21_V_per_m2": 4.1, "asymmetry": 0.51, "isotope": "87Rb", "quadrupole_coupling_size_MHz": 13.2, "highest_NQR_line_MHz": 6.9}, "Ga1": {"Vzz_1e21_V_per_m2": -1.73, "asymmetry": 1.0, "isotope": "69Ga", "quadrupole_coupling_size_MHz": 7.15, "highest_NQR_line_MHz": 4.13}, "Ga2": {"Vzz_1e21_V_per_m2": -1.77, "asymmetry": 0.95, "Vzz_axis": "at 34° to its shortest bond (to S)", "isotope": "69Ga", "quadrupole_coupling_size_MHz": 7.32, "highest_NQR_line_MHz": 4.18}, "S1": {"Vzz_1e21_V_per_m2": -10.5, "asymmetry": 0.68, "isotope": "33S", "quadrupole_coupling_size_MHz": 17.6, "highest_NQR_line_MHz": 9.48}, "S2": {"Vzz_1e21_V_per_m2": -10.5, "asymmetry": 0.68, "isotope": "33S", "quadrupole_coupling_size_MHz": 17.6, "highest_NQR_line_MHz": 9.48}, "S3": {"Vzz_1e21_V_per_m2": -10.6, "asymmetry": 0.73, "isotope": "33S", "quadrupole_coupling_size_MHz": 17.8, "highest_NQR_line_MHz": 9.67}, "S4": {"Vzz_1e21_V_per_m2": -10.1, "asymmetry": 0.91, "isotope": "33S", "quadrupole_coupling_size_MHz": 16.9, "highest_NQR_line_MHz": 9.58}, "S5": {"Vzz_1e21_V_per_m2": -10.5, "asymmetry": 0.68, "isotope": "33S", "quadrupole_coupling_size_MHz": 17.6, "highest_NQR_line_MHz": 9.48}}}, "ground_state": {"method": "r²SCAN+rVV10", "program": "dft", "energy_above_hull_meV_per_atom": 0, "magnetic_order": "none"}, "notes_on_the_results": {"notes": ["By Löwdin's projections, Ga1's p orbital along the axis of Vzz holds 0.60 electrons, and the two across it 0.57 each on average; Ga2's p orbital along the axis of Vzz holds 0.60 electrons, and the two across it 0.57 each on average. These counts move charge from anions to cations, so they compare only between sites with like neighbours, and to about 0.03 electron. In our tests an imbalance of under 0.2 electron followed the gradient poorly.", "Where the asymmetry is near 1, Vzz's sign and axis say little.", "The remaining notes are on the crystal's structure and ground state.", "Learned potentials relaxed some other structures of this formula and put them higher, and DFT didn't calculate them, so one may still be lower."]}, "run_times": {"this_property": ["r²SCAN+rVV10 single point with electric field gradients (32 atoms, 48 k-points): 20 s on 16 vCPUs (AMD EPYC).", "r²SCAN+rVV10 single point (32 atoms, 48 k-points): 29 s on 16 vCPUs (AMD EPYC).", "Together these used 13 vCPU-minutes."]}}